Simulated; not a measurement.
{"material": "amorphous Ge₁₅In₁₅Te₇₀", "nominal_atomic_percent": {"Ge": 15.0, "In": 15.0, "Te": 70.0}, "how_its_cells_were_made": "A learned potential (a NEP) cooled 6 melts of about 100 atoms (starting temperature 1200 K) at 0.7 K/ps, under 0.3 GPa, and another, PET-MAD, annealed them. VASP, in r²SCAN+rVV10 without spin, then relaxed each glass's atoms and volume at 0 K. The melts were cooled under a load, which was chosen to bring six trial glasses near their measured densities. So fast a quench leaves more disorder than a real glass has, and the composition may really crystallise or unmix.", "cell": "Number 5 of 6. One cell's values scatter about the glass's.", "atoms_in_the_cell": {"Ge": 15, "In": 14, "Te": 68}, "structure": {"method": "A learned potential's quench, last relaxed in r²SCAN+rVV10 by our DFT code.", "cubic_cell_side_angstrom": 15.052, "positions_angstrom": {"Ge": [[12.78, 8.53, 13.43], [1.35, 2.35, 6.7], [5.67, 6.19, 13.69], [8.45, 2.59, 10.33], [4.28, 3.56, 11.08], [10.8, 6.32, 4.32], [9.78, 2.63, 6.63], [0.1, 4.71, 10.58], [6.18, 4.74, 7.85], [8.74, 1.45, 14.09], [8.99, 11.81, 8.18], [14.16, 10.79, 5.94], [4.91, 7.8, 1.56], [4.83, 13.76, 1.98], [15.02, 5.36, 8.19]], "In": [[10.05, 11.47, 14.38], [13.42, 4.54, 14.01], [5.35, 2.22, 6.75], [13.85, 2.83, 2.89], [1.59, 12.53, 10.62], [2.2, 14.07, 14.48], [13.82, 12.43, 15.04], [3.09, 2.66, 2.77], [1.59, 12.95, 3.8], [6.1, 9.15, 8.39], [5.26, 11.95, 11.39], [9.95, 3.07, 2.34], [8.85, 13.92, 11.19], [8.95, 8.39, 6.26]], "Te": [[11.69, 7.38, 6.48], [14.66, 14.7, 13.3], [11.19, 5.22, 0.74], [2.47, 11.29, 8.22], [7.11, 6.51, 0.81], [5.74, 11.39, 6.55], [7.44, 0.94, 3.66], [7.13, 14.75, 13.22], [0.57, 7.9, 8.37], [6.69, 10.11, 12.84], [15.02, 2.73, 0.34], [4.06, 9.72, 4.97], [3.13, 0.77, 7.71], [8.81, 9.24, 9.11], [9.17, 7.46, 13.45], [3.98, 9.62, 10.15], [9.2, 8.09, 3.31], [11.29, 7.49, 11.58], [7.47, 13.66, 2.13], [4.04, 14.1, 4.4], [7.55, 2.68, 0.99], [11.66, 13.72, 5.99], [10.2, 0.8, 9.65], [4.96, 3.7, 13.57], [5.08, 3.68, 4.38], [8.92, 4.45, 4.66], [11.29, 9.13, 0.46], [0.5, 12.95, 6.43], [14.32, 14.07, 10.62], [5.93, 1.75, 9.98], [14.14, 1.94, 7.91], [10.4, 11.63, 11.65], [3.34, 6.76, 3.34], [3.56, 14.18, 11.8], [13.44, 10.06, 8.38], [11.22, 0.69, 14.17], [4.08, 0.92, 0.67], [7.13, 6.69, 11.54], [12.87, 4.35, 7.09], [4.64, 5.79, 9.79], [6.28, 7.04, 6.41], [14.82, 7.03, 14.24], [1.77, 2.77, 11.15], [13.0, 5.68, 2.85], [6.75, 13.21, 9.33], [11.23, 13.56, 0.85], [3.62, 11.89, 0.55], [3.72, 7.83, 14.28], [7.77, 0.68, 6.53], [2.05, 4.85, 6.72], [0.93, 1.47, 4.26], [0.43, 8.82, 4.89], [11.76, 12.54, 8.51], [1.59, 10.31, 2.74], [13.99, 10.02, 1.5], [11.64, 1.34, 3.62], [9.16, 3.57, 12.64], [12.94, 3.62, 11.44], [8.8, 4.53, 8.58], [1.85, 4.96, 1.71], [0.51, 7.23, 11.32], [7.41, 11.14, 0.2], [0.18, 14.28, 1.77], [8.32, 11.18, 5.49], [12.14, 11.53, 4.39], [5.82, 9.97, 2.78], [13.61, 10.82, 12.37], [1.33, 10.61, 12.74]]}}, "density": {"method": "The volume that VASP's r²SCAN+rVV10 gave after the learned potential's quench.", "known_error": "It was about 4% under the measured density in 32 chalcogenide glasses and films.", "g_per_cm3": 5.54}, "thermal_conductivity": {"method": "Calculated by the harmonic theory of Allen and Feldman, in r²SCAN+rVV10 without spin, by our plane-wave PAW DFT code. That relaxed the cell's atoms again at its volume, to 0.003 eV/Å, and found its force constants by perturbation theory, at 300 eV and Γ. They were interpolated to 4×4×4 wavevectors. The long-ranged forces of the Born charges are left out in this cell, where the filled and empty levels at that k-point, which may be a defect's, lie within 0.5 eV, and the levels there are smeared by 0.05 eV. A mode's diffusivity sums its couplings to the others by the heat flux, and we gave that sum's delta function a Gaussian's standard deviation of 0.29 meV, which is four spacings of the lower half of the modes. The modes have Bose–Einstein statistics, and the structure is frozen at every temperature. Anharmonicity, the long free paths of sound waves, any electrons' heat and a film's interfaces are left out.", "known_error": "It usually reads low, and it failed its check on changes. For about 35 chalcogenide glasses and films at room temperature, it gave a median of about 0.75 of the measured value, and 0.6 to 1.15 for eight in ten. Most bulk selenides read about 0.7, as did Ge₂Sb₂Te₅, the best-measured film, while one laboratory's films and two Te-rich glasses mostly read high. It followed the changes among bulk Ge–Ga–Se glasses, but among like tellurides it did worse than assuming none. Other temperatures are unchecked, and many such glasses soften or crystallise below 600 K.", "at_300_k_w_per_m_k": 0.117, "along_x_y_and_z_at_300_k_w_per_m_k": [0.109, 0.111, 0.132], "by_temperature_w_per_m_k": {"100 K": 0.111, "150 K": 0.115, "200 K": 0.116, "250 K": 0.117, "300 K": 0.117, "400 K": 0.118, "500 K": 0.118, "600 K": 0.118}}, "run_times": ["r²SCAN+rVV10 relaxation, perturbation theory and Allen–Feldman sums in our DFT code (97 atoms): 3,132 s on 16 vCPUs (AMD EPYC)."]}